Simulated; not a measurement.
{"formula": "InAl2P3", "space_group": "Cc", "property": "point defect", "of": {"defect": "Si on Al's site", "site": ["Al", "4a", 0.0002, 0.4172, 1]}, "method": {"name": "HSE06 supercell at one k-point, with the atoms held where r²SCAN left them after a search in PBEsol, and corrected for its size", "program": "VASP 6.6.1, with our DFT code for the band gap and the permittivities, and pydefect 0.10.1 for the correction", "known_error": "Twenty donors' levels were 0.13 eV from measured ones on average, but the eight deeper than 0.1 eV were 0.3 off and the worst 1.2."}, "notes": ["Charges from +1 to −1 were calculated, in a supercell of 48 atoms whose images lie 10.5 Å apart. There, at one mean-value k-point, away from Γ, VASP relaxed eleven defect structures with PBEsol, and then, with r²SCAN, the best at each charge that the defect held. A relaxation stops, often at its first step in the second functional, once it is predicted to gain under 4 meV more in the first or 8 meV in the second, and that gain is counted. One that runs out of steps may have up to 50 meV left. The size correction (after Kumagai and Oba) uses a static permittivity of 10.4 to 10.5 by axis. Of two sites it is on the one that is lowest at a charge of +1, by 0.04 eV in PBEsol. Its other charges were started only there, and on another site its levels may differ.", "Only the nearest neighbours are listed, so longer bonds may be left out.", "A shallow level's depth isn't the hybrid's own, since the model takes its mass and permittivity from the study in r²SCAN.", "The remaining notes are on the crystal's structure and ground state.", "The gap in r²SCAN is typically 20 to 30% too narrow, by our tests."], "structure": {"cell": {"a": 6.87, "b": 11.917, "c": 6.865, "beta": 109.34}, "sites": [["In", "4a", 0, 0.0863, 0], ["Al", "4a", 0.0002, 0.4172, 1], ["Al", "4a", 0.0007, 0.2535, 0.5006], ["P", "4a", 0.1067, 0.4179, 0.3672], ["P", "4a", 0.1331, 0.2609, 0.869], ["P", "4a", 0.137, 0.093, 0.3906]], "relaxed_in": "r²SCAN", "starting_structure": "a calculated one from the Alexandria database"}, "values": {"host_band_gap_eV": 2.32, "stable_charges": [1, 0], "transition_levels": [{"charges": "+1/0", "above_valence_band_eV": 2.28, "below_conduction_band_eV": 0.04, "kind": "shallow donor"}]}, "ground_state": {"method": "r²SCAN", "program": "our DFT code", "energy_above_hull_meV_per_atom": 3, "magnetic_order": "none"}, "notes_on_the_results": {"notes": ["VASP then ran HSE06 on three of the defect's structures and on the perfect cell, with the atoms held. Those are the states that were stable in r²SCAN or might become so, and the hybrid hasn't tested any other charge. The valence-band top is the perfect cell's highest level, moved by r²SCAN's step from its k-point to the true top, and the gap of 2.3 eV is HSE06's by our DFT code.", "As the Fermi level rises through the gap, the defect's charge goes from +1 to 0. (+1/0) is shallow: no deeper state of its electron was found, and a hydrogen-like model with a calculated band mass of 0.35 free-electron masses binds it by roughly 0.043 eV. No negative state was found to be stable in the gap (though the crossing (+1/−1) lies only 0.17 eV inside the conduction band).", "Counting from the valence-band top, the study from r²SCAN's energies, in the same gap, has (+1/0) shallow, about 0.043 eV from the conduction-band bottom by a hydrogen-like model.", "At a charge of +1, it has 4 P at 2.27 to 2.31 Å, where Al had 4 P at 2.37 Å."]}, "run_times": {"this_property": ["Our DFT code, r²SCAN single point (12 atoms, 36 k-points): 9 s on 4 vCPUs (Intel Xeon 6975P-C).", "Our DFT code, HSE06 single point (12 atoms, 36 k-points): 42 s on 16 vCPUs (AMD EPYC).", "Our DFT code, r²SCAN single point with band energies (12 atoms, 80 k-points, bands at 4 k-points): 13 s on 4 vCPUs (Intel Xeon Platinum 8375C).", "Our DFT code, r²SCAN DFPT Γ-point phonons, permittivity and Born charges with their ground state (12 atoms, 4×4×4 k-mesh, 6×6×6 k-mesh for the density and further k-points of its own for the field's response): 7 s on one H100 GPU.", "pydefect, finite-size charge corrections, 13 runs: 2 to 3 s each on 4 vCPUs, summing to 28 s.", "Its runs, timed or not, include those on the perfect crystal, and the semilocal search for the defect's structures."]}}